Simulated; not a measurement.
{"formula": "Eu2Ge2Se5", "space_group": "P2_1/c", "property": "electric field gradients and quadrupole couplings", "method": {"name": "r²SCAN+rVV10", "program": "dft", "known_error": "In our tests on 74 crystals, none a known magnet or with a U, 83 quadrupole couplings lay typically 10% from the measured ones, but small ones can be far off, and in four salts with nearly degenerate d orbitals Fe's Mössbauer splittings were mostly 1.6 to 3 times too large."}, "notes": ["The gradients are for atoms at rest. Vzz is the tensor's principal value of largest size. A coupling is the size of eQVzz/h, for the isotope's tabulated quadrupole moment Q (Stone, IAEA, INDC(NDS)-0833, 2021). A site's number counts its element's sites in the structure's order.", "Spin–orbit coupling is left out, which can move the gradients at and beside Eu. In our tests it moved some heavy elements' by next to nothing, and Bi's in Bi₂Se₃ by over half.", "We haven't compared a gradient at Eu with measurement, so the known error doesn't cover it.", "The gradients are those of the magnetic state, whose order, uneven filling of the orbitals or slight distortion can give a site a gradient or an asymmetry that the structure's symmetry forbids. Where it makes a site's atoms differ, the largest is given. An NQR line leaves out the hyperfine field of that order, which would split it.", "The remaining notes are on the crystal's structure and ground state.", "r²SCAN can make the volume of a compound of divalent Eu 5% too small.", "r²SCAN puts europium's filled 4f states too high, so the real gap may be much wider than r²SCAN's.", "r²SCAN+rVV10 can choose the wrong magnetic order, or give one to a crystal that really has none."], "caution": "Some of these results are doubtful; see the notes after them.", "values": {"sites": {"Eu1": {"Vzz_1e21_V_per_m2": 9.97, "asymmetry": 0.26, "Vzz_axis": "at 84° to its shortest bond (to Se)", "isotope": "151Eu", "quadrupole_coupling_size_MHz": 218, "highest_NQR_line_MHz": 64.5}, "Eu2": {"Vzz_1e21_V_per_m2": -9.65, "asymmetry": 0.97, "Vzz_axis": "at 22° to its shortest bond (to Se)", "isotope": "151Eu", "quadrupole_coupling_size_MHz": 211, "highest_NQR_line_MHz": 56.0}, "Ge1": {"Vzz_1e21_V_per_m2": -9.12, "asymmetry": 0.77, "isotope": "73Ge", "quadrupole_coupling_size_MHz": 43.2, "highest_NQR_line_MHz": 6.85}, "Ge2": {"Vzz_1e21_V_per_m2": 4.71, "asymmetry": 0.89, "isotope": "73Ge", "quadrupole_coupling_size_MHz": 22.3, "highest_NQR_line_MHz": 3.47}, "Se1": {"Vzz_1e21_V_per_m2": 34.0, "asymmetry": 0.17}, "Se2": {"Vzz_1e21_V_per_m2": -30.4, "asymmetry": 0.38}, "Se3": {"Vzz_1e21_V_per_m2": 32.0, "asymmetry": 0.2}, "Se4": {"Vzz_1e21_V_per_m2": 29.8, "asymmetry": 0.17}, "Se5": {"Vzz_1e21_V_per_m2": 29.6, "asymmetry": 0.34}}}, "structure": {"cell": {"a": 8.35, "b": 12.211, "c": 11.892, "beta": 130.62}, "sites": [["Eu", "4e", 0.0153, 0.1625, 0.4746], ["Eu", "4e", 0.4688, 0.6951, 0.5199], ["Ge", "4e", 0.1555, 0.0491, 0.1676], ["Ge", "4e", 0.4861, 0.0202, 0.6865], ["Se", "4e", 0.0589, 0.2058, 0.2249], ["Se", "4e", 0.1024, 0.0945, 0.944], ["Se", "4e", 0.2524, 0.5614, 0.9538], ["Se", "4e", 0.3137, 0.5072, 0.2824], ["Se", "4e", 0.4799, 0.7154, 0.789]], "relaxed_in": "r²SCAN+rVV10", "starting_structure": "a measured one from the Crystallography Open Database"}, "ground_state": {"method": "r²SCAN+rVV10", "program": "dft", "energy_above_hull_meV_per_atom": 0, "magnetic_order": "antiferromagnetic", "kind_of_order_is_decided_in_this_method": false}, "notes_on_the_results": {"notes": ["Where the asymmetry is near 1, Vzz's sign and axis say little.", "The remaining notes are on the crystal's structure and ground state.", "Learned potentials relaxed some other structures of this formula and put them higher, and DFT didn't calculate them, so one may still be lower.", "The magnetic order is undecided, since the lowest states are too close to rank with confidence."]}, "run_times": {"this_property": ["r²SCAN+rVV10 single point with electric field gradients (36 atoms, 96 k-points, spin-polarised): 16 min on 16 vCPUs (Intel Xeon)."]}}